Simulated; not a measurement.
{"formula": "PaN", "space_group": "Fm-3m", "property": "orbital make-up of the electronic states", "method": {"name": "r²SCAN, with Löwdin's projections of the states", "program": "our DFT code", "known_error": "In our tests on 61 crystals, our DFT code and VASP agreed within 0.05 eV on a centre and 1 point on a share nine times in ten, but another choice of orbitals often changes a share by 10 to 60% of itself, and typically moves a centre by 0.1 eV, or by 0.3 for an early metal's d and 0.7 for a metal's p."}, "notes": ["Our DFT code projects the states on free atoms' orbitals, made orthogonal by Löwdin's method, and our own script averages over energy, so counts and shares are approximate.", "A shell's centre is the mean energy of the middle 80% of its filled states, over all its element's atoms, and its marks are the means around their 10% and 90% points. Its count includes its share of the bonds, so a formally empty shell has one too.", "What a shell has below the lowest energy that is counted, as in the 2s bands of N, O and F, is left out, so its count can be short.", "Energies are from the Fermi level, and states are counted down to −12 eV. A shell may have gaps between its marks, so its centre is a mean and needn't be a level. Weight in a distant band can pull a mark far out, and the centre too.", "In reality the 5f states of Pa are much changed by spin–orbit coupling and by correlation, which are left out, so their figures are only a rough guide.", "Densities of states are of both spins, and are converged to about 5%, except beside narrow peaks and in dips. Those at the Fermi level are averaged over about 0.1 eV, so beside a steep edge they take in its tail.", "The rest of the states lies in shells that aren't named, such as most elements' outer s, or in no orbital, as between the atoms. Most metals' empty p shells aren't projected on, so their neighbours' counts and shares take in part of that weight.", "The d shell of Pa is wide enough to take in part of the neighbours' states, so its weight in the filled states and at the Fermi level can be too high.", "The remaining notes are on the crystal's structure and ground state.", "Few compounds of Pa have been made, so a missing competing phase is likelier than usual.", "DFT can miss strong correlation in the 5f bands of protactinium, so the real states at the Fermi level may be quite different."], "values": {"filled_shells": {"Pa 6d": {"electrons_per_atom": 2.2, "centre_eV": -3.31, "lower_mark_eV": -5.7, "upper_mark_eV": -0.7}, "Pa 5f": {"electrons_per_atom": 1.6, "centre_eV": -1.86, "lower_mark_eV": -4.8, "upper_mark_eV": -0.2}, "N 2p": {"electrons_per_atom": 3.7, "centre_eV": -4.3, "lower_mark_eV": -5.7, "upper_mark_eV": -2.8}}, "states_at_the_fermi_level_per_eV_per_atom": 0.55, "mean_states_per_eV_per_atom_in_ranges_from_the_fermi_level": {"−1.5 to 0 eV": 0.5, "−0.3 to 0 eV": 0.52, "0 to 0.3 eV": 0.54, "0 to 1.5 eV": 2.25}, "shares_at_the_fermi_level_percent": {"Pa 5f": 76, "Pa 6d": 20, "N 2p": 1, "the rest": 3}, "states_at_the_fermi_level_per_eV_per_atom_of_its_element": {"Pa 6d": 0.22, "Pa 5f": 0.85, "N 2p": 0.014}}, "structure": {"cell": {"a": 4.945}, "sites": [["Pa", "4a", 0, 0, 0], ["N", "4b", 0.5, 0.5, 0.5]], "relaxed_in": "r²SCAN", "starting_structure": "a calculated one from the Materials Project"}, "ground_state": {"method": "r²SCAN", "program": "our DFT code", "energy_above_hull_meV_per_atom": 0, "magnetic_order": "none"}, "notes_on_the_results": {"notes": ["Within 1.5 eV of the Fermi level the density of states, per eV and atom and averaged over about 0.1 eV, is highest (5.92) at the upper end of that range. Within 1.5 eV of the Fermi level it is lowest (0.35) at the lower end of that range."]}, "run_times": {"this_property": ["Our DFT code, r²SCAN single point with density of states (2 atoms, 12×12×12 k-mesh, 23×23×23 k-mesh for the density of states): 5 s on 4 vCPUs (AMD EPYC)."]}}